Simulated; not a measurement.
{"formula": "Zn2PaI8", "space_group": "C2/m", "property": "altermagnetism and spin splitting", "method": {"name": "r²SCAN+rVV10", "program": "dft", "known_error": "Its classing of a given order agreed with a second analysis for all 137 antiferromagnets in our tests, so it is as sure as the calculated order and structure."}, "notes": ["These values belong to the calculated collinear order, which may well not be the real one, and another order would have others.", "In the calculated order, spins are opposed in half of the Pa–Pa pairs at 7.46 Å and in all at 9.57 Å. The real crystal's pattern can be another.", "The values leave out spin–orbit coupling.", "The remaining notes are on the crystal's structure and ground state.", "Few compounds of Pa have been made, so a missing competing phase is likelier than usual.", "A partly filled 5f shell has several states in r²SCAN, and a calculation can end in one that is up to 0.1 eV per atom above the lowest, with another gap and another ranking of the magnetic orders.", "The moments on protactinium are the spins alone, without the orbital moment, which opposes the spin and is usually as large or larger. The real moments on protactinium, and their order, may be quite different, or they may vanish.", "r²SCAN puts the filled 5f levels of protactinium too high and the empty ones too low, so the real gap may be much wider than r²SCAN's, as it was by 1.5 to 2 eV in our tests of three dioxides.", "With spin–orbit coupling a gap in r²SCAN+rVV10 is usually too narrow, so it needn't be nearer the real one than the gap without.", "r²SCAN+rVV10 can choose the wrong magnetic order, or give one to a crystal that really has none."], "caution": "The crystal's structure or ground state is in some doubt; see the notes after the results.", "structure": {"cell": {"a": 9.568, "b": 11.45, "c": 10.565, "beta": 113.45}, "sites": [["Zn", "4i", 0.0272, 0, 0.3558], ["Pa", "2a", 0, 0, 0], ["I", "4i", 0.2302, 0, 0.6101], ["I", "4i", 0.3256, 0, 0.0515], ["I", "8j", 0.0565, 0.1875, 0.2257]], "relaxed_in": "r²SCAN+rVV10", "starting_structure": "a calculated one from the Alexandria database"}, "values": {"is_altermagnet": false, "largest_spin_moment_within_a_sphere_μB": 1.02}, "ground_state": {"method": "r²SCAN+rVV10", "program": "dft", "energy_above_hull_meV_per_atom": 56, "magnetic_order": "antiferromagnetic", "kind_of_order_is_decided_in_this_method": false}, "notes_on_the_results": {"notes": ["It isn't an altermagnet, since a translation takes one spin's atoms to the other's, which makes the two spins' bands the same at every k-point. None of the orders that were searched is one.", "The remaining notes are on the crystal's structure and ground state.", "The magnetic order is undecided, since the lowest states are too close to rank with confidence. The spins lie 7.5 Å or more apart and hardly couple, so they would be paramagnetic at all but the lowest temperatures.", "The ground state's band edges weren't searched for again with spin–orbit coupling, so its gap with that may be too wide."]}}